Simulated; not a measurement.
{"formula": "Ba2EuNpO6", "space_group": "P-1", "property": "Bader charges", "method": {"name": "r²SCAN+U (U = 1 eV on Np), with Bader's analysis of the density", "program": "our DFT code", "known_error": "In our tests on over 100 crystals, our DFT code's and VASP's mean charges of an element differed by 0.01 e in the median, and by about 0.3 e at most, in perchlorates, where our DFT code's match a calculation with all the electrons."}, "notes": ["Sites are numbered by element in the order of the structure's list, and are given only where an element's atoms differ by 0.05 e or more.", "A Bader charge is not an oxidation state: in a salt it's usually smaller, and in an alloy it also counts how the atoms share the space.", "Our own script averages the atoms' charges, and gives any maximum of the density on a bond between two like atoms of a non-metal or metalloid to those atoms.", "Electrons between the atoms, as in an electride, count as an atom's unless the density has a maximum there.", "The values leave out spin–orbit coupling.", "The remaining notes are on the crystal's structure and ground state.", "r²SCAN can make the volume of a compound of divalent Eu 5% too small. It also binds trivalent Eu too weakly, by about 0.6 eV for each Eu atom beyond its usual error, in our test against measurement.", "The ground state's moments on neptunium are the spins alone, without the orbital moments that spin–orbit coupling brings. The real moments on neptunium, and their order, may be quite different, or they may vanish.", "r²SCAN+U can choose the wrong magnetic order, or give one to a crystal that really has none.", "With a U, an order of the f orbitals can distort a crystal far more than it really does."], "caution": "The crystal's structure or ground state is in some doubt; see the notes after the results.", "values": {"mean_charges_e": {"Ba": 1.57, "Eu": 1.87, "Np": 2.7, "O": -1.29}, "charges_of_unlike_sites_e": {"Np1": 2.63, "Np2": 2.76, "O1": -1.33, "O2": -1.31, "O3": -1.25, "O4": -1.32, "O5": -1.25, "O6": -1.25}, "mean_basin_volumes_Å3": {"Ba": 24.2, "Eu": 16.0, "Np": 14.3, "O": 15.1}}, "structure": {"cell": {"a": 6.201, "b": 6.226, "c": 8.763, "alpha": 90.4, "beta": 90.12, "gamma": 90.03}, "sites": [["Ba", "2i", 0.0226, 0.5034, 0.2537], ["Ba", "2i", 0.4747, 0.0067, 0.7461], ["Eu", "1a", 0, 0, 0], ["Eu", "1h", 0.5, 0.5, 0.5], ["Np", "1b", 0, 0, 0.5], ["Np", "1e", 0.5, 0.5, 0], ["O", "2i", 0.0239, 0.9201, 0.7398], ["O", "2i", 0.204, 0.2727, 0.5361], ["O", "2i", 0.2407, 0.295, 0.9571], ["O", "2i", 0.2739, 0.7961, 0.457], ["O", "2i", 0.2927, 0.7555, 0.0404], ["O", "2i", 0.4853, 0.4246, 0.231]], "relaxed_in": "r²SCAN+U (U = 1 eV on Np)", "starting_structure": "a guess, made by putting other elements into another crystal's structure, and relaxing or resizing it with learned potentials"}, "ground_state": {"method": "r²SCAN+U", "program": "our DFT code", "energy_above_hull_meV_per_atom": 0, "magnetic_order": "ferrimagnetic", "kind_of_order_is_decided_in_this_method": false}, "notes_on_the_results": {"notes": ["The remaining notes are on the crystal's structure and ground state.", "The crystal's relaxation began in space group P2_1/c with 20 atoms in the primitive cell, and didn't keep that symmetry.", "One structure of this formula that might lie lower, Ba₂EuNpO₆ (structure by analogy, space group P2_1/c, with 20 atoms in its primitive cell), went uncalculated, so the energy above the hull may be too low.", "Its Eu has a moment of about 6 μB, which marks it as trivalent, or nearly so. The real trivalent ion has no moment in its ground state, since its orbital moment, which is left out here, cancels its spin. r²SCAN+U also puts its one empty majority-spin 4f level at or just above the Fermi level, which closes any real gap or makes it far too narrow.", "The magnetic order is undecided, since the lowest states are too close to rank with confidence.", "r²SCAN puts europium's filled 4f states too high, which often closes a gap, and then makes its magnetic order unreliable. In that functional the crystal's electrons nearly fill whole bands, so the real one may well be a semiconductor."]}, "run_times": {"this_property": ["Our DFT code, r²SCAN+U single point with Bader charges (20 atoms, 256 k-points, spin-polarised): 6.3 min on 16 vCPUs (Intel Xeon)."]}}